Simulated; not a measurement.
{"formula": "Zn3V2O8", "space_group": "Cmce", "property": "barrier to an ion's migration", "of": {"ion": "Zn", "charge": 2, "mechanism": "vacancy", "path": "the easiest that leads in all three directions"}, "method": {"name": "r²SCAN in a supercell, on paths from nudged elastic bands in the learned potential PET-MAD", "program": "The DFT code, with UPET 0.3.1 and ASE 3.30 for the paths", "known_error": "For doubly charged ions in crystals without moments we have compared only four barriers with measurements, which plain r²SCAN missed by 0.1 to 0.3 eV, three of them too low."}, "notes": ["The barrier is the least energy, above the lowest form of one isolated vacancy, at which the hops that were found join into one network in three directions. The energy to make the vacancy, its binding to other defects, and zero-point motion are left out.", "The supercell has 78 atoms and repeats every 8.2 Å, with the crystal's lattice held. The vacancy is made by removing Zn²⁺, against a uniform background charge, so no polaron goes with it.", "The potential's own values and the size corrections come from structures that the learned potential PET-MAD relaxed and DFT didn't. The potential was trained on r²SCAN, and has no notion of charge.", "Each energy has its own size correction, for the strain between the defect and its periodic copies, which the potential finds in a cell of 312 atoms. By a sum over point charges, the charge's interaction with its copies makes the barrier too high by about 1.0 eV divided by the static permittivity, which wasn't calculated.", "An element's sites are numbered in the order in which the structure lists them.", "The search follows a limited number of forms and hops, and can miss a lower path.", "Fixed settings of the search for hops, unless a run says otherwise: BFGS relaxes the defect's forms to 0.015 eV/Å or for 150 steps, whichever comes first. A band starts with 5 to 9 images between its ends, and has springs of 1 eV/Å² and the improved tangent. FIRE moves it to 0.3 eV/Å or for 25 steps, and then, with its top image climbing and looser limits for the others, to 0.04 eV/Å or for 80 steps. A band that passes a resting place is split there. A top image that hasn't settled is then moved on its own, by BFGS. A hop is given up if its ends relax to other places, if over 0.12 eV/Å is left on its top image, or if an atom jumps over 2.2 Å between images. In a larger cell BFGS relaxes each form and saddle to 0.01 eV/Å or for 110 steps, with a saddle kept from moving along its band. Any band still running 120 minutes into the search is stopped, and so is any relaxation at 180 minutes.", "Fixed settings of DFT's correction of a hop: it takes up to 10 quasi-Newton steps, which start from the potential's force constants and move no atom over 0.2 Å. They end once the next is predicted to change the energy by under 0.02 eV, or 0.06 after the last that is allowed, and that change is added. A saddle whose first forces reach 0.15 eV/Å (rms) is also tested by a step off it, if any step is left.", "The remaining notes are on the crystal's structure and ground state.", "In our tests on thirteen oxides of pentavalent V, the gap in r²SCAN was from 13% narrower than the measured one to 30% wider, and more often wider."], "structure": {"cell": {"a": 6.052, "b": 11.54, "c": 8.243}, "sites": [["Zn", "4a", 0, 0, 0], ["Zn", "8e", 0.25, 0.1361, 0.25], ["V", "8f", 0, 0.1223, 0.6202], ["O", "8f", 0, 0.0006, 0.7547], ["O", "8f", 0, 0.2501, 0.2277], ["O", "16g", 0.2284, 0.1183, 0.5011]], "relaxed_in": "r²SCAN", "starting_structure": "a calculated one from the Materials Project"}, "values": {"barrier_in_all_three_directions_eV": 1.14, "hops_calculated_in_DFT": [{"between": "Zn1 and Zn2", "length_Å": 3.0, "direction": "along ⟨212⟩", "saddle_above_the_lowest_form_eV": 0.84}, {"between": "Zn1 and Zn2", "length_Å": 4.92, "saddle_above_the_lowest_form_eV": 1.14}], "neighbours_of_the_moving_ion": {"at_the_limiting_saddle": "3 O at 1.84 to 1.98 Å, 2 more O at 2.62 Å and 3 V at 2.63 to 2.95 Å", "nearest_other_atom_there": "O at 2.68 Å", "nearest_O_there_had_they_not_moved": "1.71 to 2.00 Å", "nearest_O_when_it_is_on_its_lattice_site": "6 at 2.01 to 2.19 Å"}, "size_correction_in_the_barrier_eV": -0.04, "by_the_learned_potential_alone": {"barrier_in_all_three_directions_eV": 0.99, "energies_along_the_limiting_hop_without_size_correction_eV": [0.0, 0.33, 0.63, 0.79, 1.03, 0.79, 0.65, 0.67, 0.7, 0.42, 0.15], "limiting_hop_bows_by_Å": 0.8}}, "ground_state": {"method": "r²SCAN", "program": "dft", "energy_above_hull_meV_per_atom": 0, "magnetic_order": "none"}, "notes_on_the_results": {"notes": ["As the potential relaxes it, without DFT, the vacancy is lowest at Zn1. It is 0.15 eV higher at Zn2.", "In the potential, and before any correction for the cell's size, the limiting hop has a resting place on the way, 0.37 eV below the saddle.", "On the potential's vacancy and saddle, r²SCAN found forces of 0.09 eV/Å (rms). Relaxing them in r²SCAN moved atoms by up to 0.05 Å. That took 1 step for the vacancy and 1 step for the saddle.", "The easiest path, which crosses the crystal in the ac plane, takes 0.84 eV, by a calculation that rests partly on structures which only the potential relaxed.", "In the supercell the potential has 0.82 eV for the saddle that limits its own easiest path, and on the same structures, with no atom moved, a second potential, PET-OMat, has 0.88 eV."]}, "run_times": {"this_property": ["The learned potential PET-MAD, relaxations and nudged elastic bands for a vacancy's hops (77 atoms, at least 4 paths, minima and saddles relaxed again with 311 atoms): 6.5 min on 16 vCPUs (Intel Xeon).", "The learned potential PET-MAD, finite-difference Hessian to precondition DFT's steps, 3 runs (77 atoms): 55 to 61 s each on 4 vCPUs (AMD EPYC), summing to 2.9 min.", "r²SCAN single point, 6 runs (77 atoms, 1 k-point, charged cell): 13 to 21 s each on 4 vCPUs (AMD EPYC), summing to 1.8 min.", "Together these used 2.0 vCPU-hours."]}}